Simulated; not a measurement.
{"formula": "Sc2CrTeO8", "space_group": "Cmmm", "property": "electric field gradients and quadrupole couplings", "method": {"name": "r²SCAN", "program": "dft", "known_error": "In our tests on 74 crystals, none a known magnet or with a U, 83 quadrupole couplings lay typically 10% from the measured ones, but small ones can be far off, and in four salts with nearly degenerate d orbitals Fe's Mössbauer splittings were mostly 1.6 to 3 times too large."}, "notes": ["The gradients are for atoms at rest. Vzz is the tensor's principal value of largest size. A coupling is the size of eQVzz/h, for the isotope's tabulated quadrupole moment Q (Stone, IAEA, INDC(NDS)-0833, 2021). A site's number counts its element's sites in the structure's order.", "Spin–orbit coupling is left out, which can move the gradients at and beside Te. In our tests it moved some heavy elements' by next to nothing, and Bi's in Bi₂Se₃ by over half.", "The gradients are those of the magnetic state, whose order, uneven filling of the orbitals or slight distortion can give a site a gradient or an asymmetry that the structure's symmetry forbids. Where it makes a site's atoms differ, the largest is given. An NQR line leaves out the hyperfine field of that order, which would split it.", "The remaining notes are on the crystal's structure and ground state.", "r²SCAN can choose the wrong magnetic order, or give one to a crystal that really has none."], "caution": "Some of these results are doubtful; see the notes after them.", "structure": {"cell": {"a": 6.495, "b": 6.762, "c": 6.156}, "sites": [["Sc", "4k", 0, 0, 0.2443], ["Cr", "2b", 0.5, 0, 0], ["Te", "2c", 0.5, 0, 0.5], ["O", "4g", 0.2166, 0, 0], ["O", "4h", 0.2075, 0, 0.5], ["O", "8n", 0, 0.316, 0.2559]], "relaxed_in": "r²SCAN", "starting_structure": "a calculated one from the Alexandria database"}, "values": {"sites": {"Sc": {"Vzz_1e21_V_per_m2": 2.65, "asymmetry": 0.09, "Vzz_axis": "along b (towards a neighbouring O)", "isotope": "45Sc", "quadrupole_coupling_size_MHz": 14.1, "highest_NQR_line_MHz": 3.02}, "Cr": {"Vzz_1e21_V_per_m2": 12.5, "asymmetry": 0.09, "isotope": "53Cr", "quadrupole_coupling_size_MHz": 45.2, "highest_NQR_line_MHz": 22.6}, "Te": {"Vzz_1e21_V_per_m2": 6.21, "asymmetry": 0.54}, "O1": {"Vzz_1e21_V_per_m2": -5.32, "asymmetry": 0.13, "isotope": "17O", "quadrupole_coupling_size_MHz": 3.29, "highest_NQR_line_MHz": 0.984}, "O2": {"Vzz_1e21_V_per_m2": 11.4, "asymmetry": 0.07, "isotope": "17O", "quadrupole_coupling_size_MHz": 7.08, "highest_NQR_line_MHz": 2.12}, "O3": {"Vzz_1e21_V_per_m2": 11.2, "asymmetry": 0.92, "isotope": "17O", "quadrupole_coupling_size_MHz": 6.93, "highest_NQR_line_MHz": 1.86}}}, "ground_state": {"method": "r²SCAN", "program": "dft", "energy_above_hull_meV_per_atom": 76, "magnetic_order": "antiferromagnetic"}, "notes_on_the_results": {"notes": ["Where the asymmetry is near 1, Vzz's sign and axis say little.", "The remaining notes are on the crystal's structure and ground state.", "Without a U, the gap in r²SCAN of a compound with moments on an open d shell can be several times too narrow."]}, "run_times": {"this_property": ["r²SCAN single point with electric field gradients (24 atoms, 144 k-points, spin-polarised): 14 s on 16 vCPUs (AMD EPYC)."]}}